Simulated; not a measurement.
{"formula": "La2Pt3SnSi4", "space_group": "P-4m2", "property": "band gap", "method": {"name": "HSE06, without phonons or spin–orbit coupling", "program": "dft", "known_error": "In our tests HSE06 closed several narrow gaps, of up to 0.3 eV, and an optical one of 0.75 eV. A zero can also be false where the real crystal has a lower symmetry."}, "notes": ["The remaining notes are on the crystal's structure and ground state.", "r²SCAN puts grey tin, the reference for Sn, about 0.1 eV per atom too far below white tin, the metal (against the real difference in Mehl et al., arXiv:2010.07168). So a metal's formation energy can be about 0.1 eV too high for each Sn atom, as our fit to measured intermetallics also finds, with a wide scatter. That changes its energy above the hull only where elemental Sn is a competing phase."], "values": {"band_gap_eV": 0.0, "band_gap_with_spin_orbit_eV": null}, "structure": {"cell": {"a": 4.331, "c": 10.204}, "sites": [["La", "2g", 0, 0.5, 0.262], ["Pt", "1a", 0, 0, 0], ["Pt", "2g", 0, 0.5, 0.614], ["Sn", "1b", 0.5, 0.5, 0], ["Si", "1c", 0.5, 0.5, 0.5], ["Si", "1d", 0, 0, 0.5], ["Si", "2g", 0, 0.5, 0.8496]], "relaxed_in": "r²SCAN", "starting_structure": "a calculated one from the Alexandria database"}, "ground_state": {"method": "r²SCAN", "program": "dft", "energy_above_hull_meV_per_atom": 52, "band_gap_eV": 0.0, "band_gap_with_spin_orbit_eV": 0.0, "magnetic_order": "none"}, "notes_on_the_results": {"notes": ["HSE06 with spin–orbit coupling wasn't run, since so plain a metal would have no gap with it either."]}, "run_times": {"this_property": ["HSE06 single point with band energies (10 atoms, 147 k-points, bands at 7 k-points): 46 s on 16 vCPUs (AMD EPYC)."]}}